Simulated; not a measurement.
{"formula": "MgHg3Te4", "space_group": "P-43m", "property": "point defect", "of": {"defect": "La on Hg's site"}, "method": {"name": "HSE06 supercell at one k-point, with the atoms held where r²SCAN+rVV10 left them after a search in PBEsol, and corrected for its size", "program": "VASP 6.6.1, with our DFT code for the band gap and the permittivities, and pydefect 0.10.1 for the correction", "known_error": "Twenty donors' levels were 0.13 eV from measured ones on average, but the eight deeper than 0.1 eV were 0.3 off and the worst 1.2."}, "notes": ["Charges from +1 to −1 were calculated, in a supercell of 48 atoms whose images lie 11.3 Å apart. There, at one mean-value k-point, away from Γ, VASP relaxed eleven defect structures with PBEsol, and then, with r²SCAN+rVV10, the best at each charge that the defect held. A relaxation stops, often at its first step in the second functional, once it is predicted to gain under 4 meV more in the first or 8 meV in the second, and that gain is counted. One that runs out of steps may have up to 50 meV left. The size correction (after Kumagai and Oba) uses a static permittivity of 16.8, from our DFT code's perturbation theory with r²SCAN. That functional gives this crystal a direct gap of only 0.40 eV, so the permittivity is a rough one, from a coarse k-mesh that avoids the points of high symmetry.", "Where La has a partly filled d or f shell, its levels are less sure, since its structures and spins come from semilocal functionals, and a hybrid too can misplace such a shell.", "A shallow level's depth isn't the hybrid's own, since the model takes its mass and permittivity from the study in r²SCAN.", "The remaining notes are on the crystal's structure and ground state.", "The ground state's two gaps alone don't show whether spin–orbit coupling has inverted the bands.", "With spin–orbit coupling a gap in r²SCAN+rVV10 is usually too narrow, unless the bands are inverted, so it needn't be nearer the real one than the gap without."], "caution": "Some of these results are doubtful; see the notes after them.", "values": {"host_band_gap_eV": 0.77, "stable_charges": [1, 0], "transition_levels": [{"charges": "+1/0", "above_valence_band_eV": 0.77, "below_conduction_band_eV": 0.0, "kind": "shallow donor"}]}, "structure": {"cell": {"a": 6.504}, "sites": [["Mg", "1a", 0, 0, 0], ["Hg", "3c", 0, 0.5, 0.5], ["Te", "4e", 0.2473, 0.2473, 0.2473]], "relaxed_in": "r²SCAN+rVV10", "starting_structure": "a calculated one, made by putting other elements into a structure from the Materials Project or the Crystallography Open Database and relaxing it with the learned potential PET-OMat"}, "ground_state": {"method": "r²SCAN+rVV10", "program": "our DFT code", "energy_above_hull_meV_per_atom": 13, "magnetic_order": "none"}, "notes_on_the_results": {"notes": ["VASP then ran HSE06 on two of the defect's structures and on the perfect cell, with the atoms held. Those are the states that were stable in r²SCAN or might become so, with any other spin that lay lowest in PBEsol but that neither of the two could hold, and the hybrid hasn't tested any other charge. The valence-band top is the perfect cell's highest level, moved by r²SCAN's step from its k-point to the true top, and the gap of 0.8 eV is HSE06's by our DFT code. These values leave out spin–orbit coupling, which narrows the ground state's gap by 0.24 eV.", "As the Fermi level rises through the gap, the defect's charge goes from +1 to 0. (+1/0) is shallow: no deeper state of its electron was found, and a hydrogen-like model with a calculated band mass of 0.07 free-electron masses binds it by under 0.01 eV. No negative state was found to be stable in the gap.", "Counting from the valence-band top, the study from r²SCAN+rVV10's energies, in the same gap, has (+1/0) shallow, under 0.01 eV from the conduction-band bottom by a hydrogen-like model.", "At a charge of +1, it has 6 Te at 3.10 to 3.46 Å, 2 Hg at 3.39 Å and 1 Mg at 3.48 Å, where Hg had 4 Te at 2.83 Å (of which 1 Te is now 4.62 Å away), and lies 2.3 Å off the site.", "At a charge of +1 it has moved so far that it is really an interstitial beside a vacancy. Only the nearest neighbours are listed, so longer bonds may be left out.", "Another form of this crystal is 1 meV per atom lower, so this one may be unstable to a distortion that this supercell can't hold.", "The remaining notes are on the crystal's structure and ground state.", "In r²SCAN+rVV10, a gap as narrow as this crystal's is often half the real one, or less."]}, "run_times": {"this_property": ["Our DFT code, r²SCAN single point, 2 runs (8 atoms): 5 s (32 k-points) and 10 s (128 k-points) on 4 vCPUs (Intel Xeon 6975P-C).", "Our DFT code, r²SCAN single point with band energies, 3 runs (8 atoms, 5×5×5 k-mesh): from 7 s (bands at 4 k-points) to 26 s (bands at 36 k-points) on 4 vCPUs, summing to 45 s.", "Our DFT code, HSE06 single point with band energies (8 atoms, 54 k-points, bands at 1 k-point): 41 s on 16 vCPUs (AMD EPYC).", "Our DFT code, r²SCAN DFPT permittivity and Born charges with their ground state (8 atoms, 32 k-points): 5.0 min on 4 vCPUs (Intel Xeon 6975P-C).", "Our DFT code, r²SCAN DFPT Γ-point phonons with their ground state (8 atoms, 32 k-points): 13 min on 4 vCPUs (Intel Xeon 6975P-C).", "pydefect, finite-size charge corrections, 12 runs: 2 to 4 s each on 4 vCPUs (AMD EPYC), summing to 34 s.", "Its runs, timed or not, include those on the perfect crystal, and the semilocal search for the defect's structures."]}}